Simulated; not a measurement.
{"formula": "SrSn4", "space_group": "Cmcm", "property": "phonon spectrum", "method": {"name": "harmonic phonons by finite displacements in r²SCAN", "program": "The DFT code for the forces and phonopy 4.13 for the interpolation, with our own scripts for the force constants and sums", "known_error": "In our tests on crystals that r²SCAN makes metals without moments, the entropy at 298 K was typically 2% from the measured one and at worst 13% too low (13 crystals), the highest optical frequency at Γ, without any longitudinal shift, typically 4% and at worst 14% (14), and the zone's boundary wasn't tested."}, "notes": ["The force constants are from frozen waves at 12 distinct wavevectors, on a superlattice that is at least 14 Å across. The softest waves were calculated again with more k-points.", "The electrons are smeared by 0.15 eV, which weakens any anomaly that comes from the Fermi surface.", "The sums over the modes are given whether or not the crystal survives to each temperature, and leave out anharmonicity, thermal expansion and the electrons' part.", "The k-points can move a metal's low modes far: in our tests a denser mesh raised one by half in one metal, and made a large imaginary one real in another.", "An instability that the Fermi surface causes between the calculated wavevectors could be missed, as could a weak one to a uniform strain.", "The Debye temperature is that of a Debye spectrum with the same mean frequency, and can lie far from the usual one, which rests on the sound waves.", "The dispersion's lines are in the reciprocal axes of the conventional cell, and run from Γ up to the wave that doubles the primitive cell. A point with * is interpolated, which is least sure for the lowest branches, and can make a real mode imaginary.", "Wavevectors q are in the reciprocal axes of the conventional cell. After ≡ comes the shortest equivalent one.", "The values leave out spin–orbit coupling.", "The remaining notes are on the crystal's structure and ground state.", "r²SCAN puts grey tin, the reference for Sn, about 0.1 eV per atom too far below white tin, the metal (against the real difference in Mehl et al., arXiv:2010.07168). So a metal's formation energy can be about 0.1 eV too high for each Sn atom, as our fit to measured intermetallics also finds, with a wide scatter. That changes its energy above the hull only where elemental Sn is a competing phase."], "values": {"has_imaginary_modes": false, "highest_frequency_cm-1": 154, "optical_frequencies_at_gamma_cm-1": [33, 43, 49, 51, 55, 66, 71, 72, 72, 72, 75, 76, 78, 81, 82, 83, 97, 99, 109, 112, 114, 118, 123, 124, 133, 146, 154], "frequencies_at_zone_boundary_cm-1": {"q = (1, 0, 0) ≡ (0, 1, 0)": [23, 30, 34, 39, 45, 50, 52, 54, 55, 57, 60, 61, 64, 66, 72, 73, 82, 83, 95, 100, 103, 105, 107, 112, 114, 123, 127, 130, 147, 152], "q = (1/2, 1/2, 0)": [25, 39, 40, 51, 52, 53, 55, 59, 62, 64, 65, 69, 70, 73, 74, 78, 80, 82, 95, 98, 101, 106, 109, 118, 121, 124, 127, 132, 150, 152], "q = (0, 0, 1/2)": [33, 33, 38, 38, 48, 48, 58, 58, 60, 60, 63, 63, 67, 67, 72, 72, 89, 89, 94, 94, 96, 96, 110, 110, 119, 119, 123, 123, 152, 152], "q = (1, 0, 1/2) ≡ (0, 1, 1/2)": [34, 34, 42, 42, 46, 46, 55, 55, 61, 61, 73, 73, 77, 77, 77, 77, 82, 82, 92, 92, 100, 100, 105, 105, 119, 119, 121, 121, 151, 151], "q = (1/2, 1/2, 1/2)": [34, 34, 44, 44, 56, 56, 60, 60, 62, 62, 69, 69, 75, 75, 78, 78, 85, 85, 90, 90, 99, 99, 120, 120, 124, 124, 129, 129, 149, 149]}, "dispersion_cm-1": {"(ζ, 0, 0)": {"ζ = 0": [0, 0, 0, 33, 43, 49, 51, 55, 66, 71, 71, 71, 72, 75, 76, 78, 81, 82, 83, 97, 99, 109, 112, 114, 118, 123, 124, 133, 146, 154], "ζ = 1/2*": [29, 40, 40, 51, 52, 53, 55, 57, 62, 64, 66, 69, 70, 72, 76, 78, 78, 81, 95, 98, 101, 107, 113, 114, 123, 124, 127, 132, 150, 151], "ζ = 1": [23, 30, 34, 39, 45, 50, 52, 54, 55, 57, 60, 61, 64, 66, 72, 73, 82, 83, 95, 100, 103, 105, 107, 112, 114, 123, 127, 130, 147, 152]}, "(0, ζ, 0)": {"ζ = 0": [0, 0, 0, 33, 43, 49, 51, 55, 66, 71, 71, 71, 72, 75, 76, 78, 81, 82, 83, 97, 99, 109, 112, 114, 118, 123, 124, 133, 146, 154], "ζ = 1/2*": [14, 17, 29, 34, 46, 48, 52, 55, 57, 61, 66, 69, 69, 72, 74, 77, 80, 82, 94, 96, 100, 107, 111, 113, 114, 124, 125, 132, 146, 153], "ζ = 1": [23, 30, 34, 39, 45, 50, 52, 54, 55, 57, 60, 61, 64, 66, 72, 73, 82, 83, 95, 100, 103, 105, 107, 112, 114, 123, 127, 130, 147, 152]}, "(0, 0, ζ)": {"ζ = 0": [0, 0, 0, 33, 43, 49, 51, 55, 66, 71, 71, 71, 72, 75, 76, 78, 81, 82, 83, 97, 99, 109, 112, 114, 118, 123, 124, 133, 146, 154], "ζ = 1/4*": [17, 21, 32, 40, 43, 46, 48, 58, 65, 65, 66, 69, 69, 73, 73, 76, 83, 87, 88, 97, 97, 103, 110, 114, 121, 121, 123, 126, 148, 154], "ζ = 1/2": [33, 33, 38, 38, 48, 48, 58, 58, 60, 60, 63, 63, 67, 67, 72, 72, 89, 89, 94, 94, 96, 96, 110, 110, 119, 119, 123, 123, 152, 152]}}, "density_of_states": {"bin_width_cm-1": 10, "percent_of_modes": [0, 0, 2, 6, 9, 11, 12, 14, 8, 9, 4, 7, 10, 1, 3, 3]}, "mean_frequency_cm-1": 83, "mean_frequency_by_element_cm-1": {"Sr": 101, "Sn": 79}, "debye_temperature_of_the_mean_frequency_K": 159, "widest_gap_cm-1": 13, "branch_groups": [{"branches": 28, "range_cm-1": [0, 133], "kinetic_energy_percent": {"Sn": 79, "Sr": 21}}, {"branches": 2, "range_cm-1": [146, 154], "kinetic_energy_percent": {"Sn": 93}}], "zero_point_energy_meV_per_atom": 15.4, "vibrational_free_energy_meV_per_atom": {"50 K": 13, "100 K": 4, "200 K": -30, "298 K": -77, "600 K": -264, "1000 K": -572}, "vibrational_entropy_J_per_K_mol_atoms": {"50 K": 11.0, "100 K": 24.3, "200 K": 40.4, "298 K": 50.2, "600 K": 67.5, "1000 K": 80.2}, "isochoric_heat_capacity_J_per_K_mol_atoms": {"50 K": 15.9, "100 K": 21.9, "200 K": 24.1, "298 K": 24.6, "600 K": 24.8, "1000 K": 24.9}, "isochoric_specific_heat_at_298_K_J_per_g_K": 0.218, "mean_on_site_force_constant_N_per_m": {"Sr": 57, "Sn": 50}, "rms_displacement_along_one_axis_at_298_K_Å": {"Sr": 0.123, "Sn": 0.134}, "rms_displacement_along_one_axis_at_0_K_Å": {"Sr": 0.047, "Sn": 0.047}, "rms_displacement_by_axis_at_298_K_Å": {"Sr": {"a": 0.127, "b": 0.123, "c": 0.118}, "Sn": {"a": 0.13, "b": 0.139, "c": 0.134}}}, "measured": ["Measured: Debye temperature 170 K (roughly, from the low-temperature heat capacity, on a single crystal)."], "structure": {"cell": {"a": 4.616, "b": 17.553, "c": 7.158}, "sites": [["Sr", "4c", 0, 0.3877, 0.25], ["Sn", "4a", 0, 0, 0], ["Sn", "4c", 0, 0.5893, 0.25], ["Sn", "8f", 0, 0.1957, 0.0472]], "relaxed_in": "r²SCAN", "starting_structure": "a measured one from the Crystallography Open Database"}, "ground_state": {"method": "r²SCAN", "program": "dft", "energy_above_hull_meV_per_atom": 69, "magnetic_order": "none"}, "notes_on_the_results": {"notes": ["The zone's boundary is listed only where a wave doubles the cell. The softest mode there has 86% of its kinetic energy on Sn and 14% on Sr, and moves the atoms mostly along c. Sn moves furthest."]}, "run_times": {"this_property": ["r²SCAN single point, 96 runs: from 9 s (10 atoms, 384 k-points) to 5.2 min (60 atoms, 4×4×4 k-mesh) on 16 vCPUs, summing to 3.0 h.", "phonopy, phonon spectrum and thermal properties from given force constants (10 atoms): 2 s on 4 vCPUs (Intel Xeon).", "phonopy, phonon density of states from given force constants (10 atoms): 2 s on 4 vCPUs (Intel Xeon).", "phonopy, phonon dispersion from given force constants (10 atoms): 2 s on 4 vCPUs (Intel Xeon).", "Together these used 49 vCPU-hours."]}}